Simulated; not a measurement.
{"formula": "Cr2(SO4)3", "space_group": "R-3", "property": "relaxed structure and ground state", "method": {"name": "r²SCAN+D4", "program": "dft", "in_general": "The crystal is relaxed with density functional theory in a plane-wave PAW code, using r²SCAN+D4, with spin. That is r²SCAN, a meta-GGA functional, with the D4 correction for dispersion forces. DFT starts from a learned potential's guess (PET-MAD or PET-OMat) where that lies near the starting structure, and from the starting structure too where the guess goes far. A few collinear magnetic orders are tried wherever a moment survives, and the relaxation keeps the starting symmetry unless such an order lowers it. All this is at 0 K, for perfectly ordered crystals, without zero-point energy, spin–orbit coupling or a Hubbard U. D4 adds an attraction between pairs of atoms, whose strength goes by their elements, their numbers of neighbours and their estimated charges, and a term for triples. For many elements the pairs' strength can change abruptly with the number of neighbours, which put steps of up to 40 meV per atom in the energies of their measured crystals as we scaled the cells. Such steps turned up with Be, Na, Mg, K, Ca, Cr, Mn, Fe, Co, Ni, Rb, Sr, Tc, Ru, Pd, In, Sn, Cs, Ba, Eu, Re, Os, Tl and Pb, though seldom with some of them. Smaller ones, of up to about 7 meV per atom, also turned up with some of the other elements, most often Mo and W."}, "notes": ["The dispersion term of r²SCAN+D4 can change abruptly with an atom's number of neighbours. As we scaled measured crystals' cells, this put steps of up to 41 meV per atom in the energies of some with Cr. We didn't check this crystal or its elements' references for such a step. One could make its cell and energy wrong."], "structure": {"cell": {"a": 8.094, "c": 21.99}, "sites": [["Cr", "6c", 0, 0, 0.1435], ["Cr", "6c", 0, 0, 0.3485], ["S", "18f", 0.0023, 0.2909, 0.7493], ["O", "18f", 0.0071, 0.8011, 0.1923], ["O", "18f", 0.0403, 0.2084, 0.0885], ["O", "18f", 0.088, 0.2276, 0.7017], ["O", "18f", 0.0893, 0.2298, 0.4]], "relaxed_in": "r²SCAN+D4", "starting_structure": "a measured one from the Crystallography Open Database", "before_relaxation": {"space_group": "R-3", "cell": {"a": 8.124, "c": 21.944}, "sites": [["Cr", "6c", 0, 0, 0.1439], ["Cr", "6c", 0, 0, 0.3492], ["S", "18f", 0.0023, 0.2908, 0.7493], ["O", "18f", 0.0073, 0.8036, 0.1927], ["O", "18f", 0.0349, 0.2049, 0.0891], ["O", "18f", 0.0824, 0.2252, 0.7009], ["O", "18f", 0.0849, 0.2271, 0.4008]]}}, "values": {"volume_Å3_per_atom": 12.23, "density_g_per_cm3": 3.13, "formation_energy_eV_per_atom": -1.767, "band_gap_eV": 2.95, "least_direct_gap_eV": 2.99, "magnetic_order": "antiferromagnetic", "net_spin_moment_μB_per_formula_unit": 0.0, "largest_atomic_spin_moment_μB": 2.41}, "measured": ["Measured at an unlisted temperature: a = 8.124 Å and c = 21.944 Å (Zeitschrift für Kristallographie 204, 57, 1993; COD 9011500). The relaxed volume is 0.5% smaller. In the measured cell, the relaxed fractional coordinates put every atom within 0.05 Å of its measured place."], "notes_on_the_results": {"notes": ["Relaxed Cr₂(SO₄)₃: space group R-3, 34 atoms in the primitive cell, 12.23 Å³ per atom, 3.13 g/cm³", "Neighbours: Cr1 and Cr2 have 6 O at 1.95 to 1.98 Å [CrO₆ octahedron, angles 84 to 98°]. S has 4 O (3 at 1.47 and 1 at 1.48 Å). O1, O2, O3 and O4 have 1 S at 1.47 to 1.48 Å and 1 Cr at 1.95 to 1.98 Å (S–O–Cr 135 to 152°).", "Formation energy: −1.767 eV per atom, from antiferromagnetic bcc Cr (space group Im-3m), orthorhombic S₈ (space group Fddd) and O₂ molecules.", "Magnetism: antiferromagnetic, with no net moment. Spins are opposed in all of the Cr1–Cr2 pairs at 4.51 Å and in all of the Cr2–Cr2 pairs at 4.72 Å. The spins form alternating (012) layers, 2.4 to 3.5 Å apart. The moments within atomic spheres, whose radii are about 0.4 of each atom's shortest bond and so grow with it, are Cr1 ±2.40, Cr2 ±2.41 μB.", "This is the lowest state found from 19 collinear starts. On the structure relaxed from parallel spins, rougher runs with fewer k-points give the states these energies in meV per Cr, by the share of pairs that are opposed: this order (all of Cr1–Cr2 at 4.51 Å, all of Cr2–Cr2 at 4.72 Å and all of Cr1–Cr1 at 4.78 Å), −3.4; all of Cr1–Cr2 at 4.51 Å, all of Cr2–Cr2 at 4.72 Å and none of Cr1–Cr1 at 4.78 Å, −2.3; all of Cr1–Cr2 at 4.51 Å, 2/3 of Cr2–Cr2 at 4.72 Å and 2/3 of Cr1–Cr1 at 4.78 Å, −2.2; parallel, 0. With the full k-points, and relaxed only where that promised a gain, this state lies 3.4 meV per Cr below parallel spins. Relaxing this order promised next to no gain, so its structure is the one to which the parallel start relaxed. The list leaves out further states, from −1.4 up.", "Band gap (r²SCAN+D4): 2.95 eV, indirect, from the zone-boundary point k = (0.5, 0, 0.5) to the zone-boundary point k = (0, 0.5, 1). The least direct gap is 2.99 eV, at a point near k = (0.01, 0.3, 0.43). Here k is in the reciprocal axes of the conventional cell."]}, "run_times": {"this_calculation": ["The learned potential PET-OMat, first guess at the structure, which DFT may not use (34 atoms): 10 s on 4 vCPUs (AMD EPYC).", "r²SCAN+D4 single point, 17 runs (spin-polarised): from 7 s (68 atoms, 16 k-points, light settings) to 25 s (34 atoms, 100 k-points) on 16 vCPUs, summing to 3.7 min.", "r²SCAN+D4 single point, 7 runs (34 atoms, 16 k-points, light settings): from 7 s to 13 s (spin-polarised) on 4 vCPUs (AMD EPYC), summing to 67 s.", "r²SCAN+D4 relaxation (34 atoms, 25 k-points, spin-polarised, 7 steps): 45 s on 16 vCPUs (AMD EPYC).", "r²SCAN+D4 single point with band energies, 3 runs (34 atoms, 100 k-points, spin-polarised): from 29 s (bands at 45 k-points) to 37 s (bands at 15 k-points) on 16 vCPUs (AMD EPYC), summing to 1.7 min.", "Together these used 1.7 vCPU-hours."]}}